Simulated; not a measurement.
{"formula": "MnTe2", "space_group": "Pa-3", "property": "magnetic moments under pressure", "method": {"name": "r²SCAN+rVV10, from cells of slightly less and more volume with the shape and atoms relaxed, at 0 K", "program": "dft", "known_error": "In our tests of r²SCAN on three strongly magnetic metals, the net moment's fall with pressure was within 12% of the measured one in two of them, but three times too small in YFe₂, and in 29 crystals whose d ln m/d ln V was 1 or more, another meta-GGA found no magnetic order in half, and typically differed by a factor of two in the rest."}, "notes": ["The values leave out spin–orbit coupling.", "The remaining notes are on the crystal's structure and ground state.", "r²SCAN+rVV10 can give a metal moments that are too large, or that the real one lacks, and can choose the wrong order.", "r²SCAN's large moments on Mn made several metals' volumes over 5% too large in our tests."], "caution": "The crystal's structure or ground state is in some doubt; see the notes after the results.", "structure": {"cell": {"a": 6.898}, "sites": [["Mn", "4a", 0, 0, 0], ["Te", "8c", 0.3837, 0.3837, 0.3837]], "relaxed_in": "r²SCAN+rVV10", "starting_structure": "a measured one from the Crystallography Open Database"}, "values": {"log_moment_slope_with_log_volume": 0.28, "hydrostatic_bulk_modulus_GPa": 44.1}, "measured": ["Measured: bulk modulus 32.4 GPa (pyrite)."], "ground_state": {"method": "r²SCAN+rVV10", "program": "dft", "energy_above_hull_meV_per_atom": 0, "magnetic_order": "antiferromagnetic"}, "notes_on_the_results": {"notes": ["With 2% less and more volume (steps of 0.02 in ln V), and the shape and atoms relaxed, in the same magnetic order, the pressure changes by +0.91 and −0.86 GPa, which is a bulk modulus of 44.1 GPa.", "The integral of the spin density's size, which is 1.56 μB per atom, changes by −0.60% when squeezed and by +0.54% when stretched, so d ln m/d ln V is 0.28.", "The remaining notes are on the crystal's structure and ground state.", "In its magnetic order, a distortion strains the crystal by up to 0.3%, which is averaged out in the structure that is given.", "The ground state's bands, in r²SCAN+rVV10, touch or overlap only slightly, and that functional can close a real gap."]}, "run_times": {"this_property": ["r²SCAN+rVV10 relaxation in a fixed cell, 6 runs (12 atoms, 250 k-points, spin-polarised): from 33 s (1 step) to 77 s (4 steps) on 16 vCPUs (AMD EPYC), summing to 5.5 min."]}}